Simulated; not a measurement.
{"series": "H2O2* → 2 OH* on Rh(111)", "what_changes": "the layer that covers the face", "about": "These values are gathered from the members' own records, and the series may have further members that aren't given here. A pair of members is compared in the methods that have both. The methods disagree on it if two put it in opposite orders, each by more than any stated margin, and it's otherwise too close to tell if one is within that margin. Signs are counted likewise. A percentage is null where the mean size is within the margin. Agreement between methods doesn't show that they're right.", "quantities": [{"quantity": "the top above the free molecule, in eV", "methods_and_checks": ["Plane-wave PAW DFT. rev-vdW-DF2 made the structures and vibrations, from starts that learned potentials proposed, and r²SCAN+rVV10, optB88-vdW and RPBE are single points on those structures. optB88-vdW is close kin to rev-vdW-DF2, so their agreement shows little. RPBE has no dispersion, so it binds large fragments too weakly, to the slab and to each other. A star marks what is adsorbed. Energies are electronic, with no zero-point energy unless they say so. PET-MAD ran with D3 dispersion. A covered cell keeps its whole layer, and no barrier to getting through that is counted. Against 15 barriers of small molecules on Ru, Rh, Ir and NiAl, derived from measurements (three are those of functionals that match molecular beams, one of them RPBE), the mean absolute error was 0.41 eV (46% of the mean size) in rev-vdW-DF2, 0.50 (55%) in r²SCAN+rVV10, 0.35 (39%) in optB88-vdW and 0.16 (18%) in RPBE. On average rev-vdW-DF2 put the 7 from the gas 0.56 eV (77%) too low, the 5 splittings on the surface 0.29 eV (31%) too low and the 3 recombinations 0.28 eV (22%) too high. In rev-vdW-DF2, 29 differences between them of over 0.2 eV (0.87 on average) were 58% off, and 86% had the right sign. So rev-vdW-DF2 missed our pass mark (0.2 eV and 25%, with differences under 50% off and 85% right in sign). RPBE met it. Trends between faces are barely tested. No measured case had a halogen, a precursor or a large ligand, or was on Mo or a silicide. That check is of clean faces. Among spectators only two values were checked, water's binding among O on Ru and CO's barrier to burning among O on Rh (with 0.44 of a layer, against the measured 0.5), and the mean absolute error was 0.18 eV (20% of the mean size) in rev-vdW-DF2, 0.33 (37%) in r²SCAN+rVV10, 0.18 (21%) in optB88-vdW and 0.27 (30%) in RPBE. These are too few for a pass."], "members": [{"member": "none", "note": "The saddle's mode hardly changes the reacting O–O distance, so it's mainly another motion, such as a turn, a slide or an approach to the slab.", "rev-vdW-DF2": -0.6, "r²SCAN+rVV10": -0.75, "optB88-vdW": -0.62, "RPBE": 0.03}, {"member": "hfac*, 2 in the cell, or 1.3 a nm² (hfac is hexafluoroacetylacetonate, C5HO2F6)", "note": "The saddle's mode hardly changes the reacting O–O distance, so it's mainly another motion, such as a turn, a slide or an approach to the slab. Its own record lists doubts.", "rev-vdW-DF2": -1.01, "r²SCAN+rVV10": -1.2, "optB88-vdW": -1.06, "RPBE": -0.2}, {"member": "(Cp)*, 3 in the cell, or 1.9 a nm² (Cp is cyclopentadienyl, C5H5)", "note": "Its own record lists doubts.", "rev-vdW-DF2": -0.7, "r²SCAN+rVV10": -0.78, "optB88-vdW": -0.76, "RPBE": 0.0}, {"member": "(EtCp)*, 3 in the cell, or 1.9 a nm² (EtCp is ethylcyclopentadienyl, C7H9)", "note": "Its own record lists doubts.", "rev-vdW-DF2": -0.68, "r²SCAN+rVV10": -0.78, "optB88-vdW": -0.75, "RPBE": 0.08}, {"member": "(MeCp)*, 3 in the cell, or 1.9 a nm² (MeCp is methylcyclopentadienyl, C6H7)", "note": "Its own record lists doubts.", "rev-vdW-DF2": -0.67, "r²SCAN+rVV10": -0.73, "optB88-vdW": -0.74, "RPBE": -0.04}, {"member": "acac*, 3 in the cell, or 1.9 a nm² (acac is acetylacetonate, C5H7O2)", "note": "On the lowest proposed path DFT found no saddle, and its start relaxed straight to the products. Its own record lists doubts.", "r²SCAN+rVV10": -1.42, "optB88-vdW": -1.21, "RPBE": -0.1}, {"member": "Me-amd*, 4 in the cell, or 2.5 a nm² (Me-amd is N,N'-dimethylacetamidinate, C4H9N2)", "note": "Its own record lists doubts.", "rev-vdW-DF2": -0.8, "r²SCAN+rVV10": -0.91, "optB88-vdW": -0.88, "RPBE": 0.09}, {"member": "CH2CHCH2*, 3 in the cell, or 3.0 a nm²", "note": "Its own record lists doubts.", "rev-vdW-DF2": -0.56, "r²SCAN+rVV10": -0.66, "optB88-vdW": -0.61, "RPBE": 0.31}, {"member": "PF3*, 3 in the cell, or 3.0 a nm²", "note": "Its own record lists doubts.", "rev-vdW-DF2": -0.59, "r²SCAN+rVV10": -0.75, "optB88-vdW": -0.63, "RPBE": 0.21}, {"member": "CH3C*, 6 in the cell, or 6.0 a nm²", "note": "Its own record lists doubts.", "rev-vdW-DF2": -0.57, "r²SCAN+rVV10": -0.66, "optB88-vdW": -0.64, "RPBE": 0.28}, {"member": "Cl*, 6 in the cell, or 6.0 a nm²", "note": "The saddle's mode hardly changes the reacting O–O distance, so it's mainly another motion, such as a turn, a slide or an approach to the slab. Its own record lists doubts.", "rev-vdW-DF2": -0.56, "r²SCAN+rVV10": -0.75, "optB88-vdW": -0.66, "RPBE": 0.14}, {"member": "CO*, 10 in the cell, or 9.9 a nm²", "note": "Its own record lists doubts.", "rev-vdW-DF2": -0.53, "r²SCAN+rVV10": -0.83, "optB88-vdW": -0.59, "RPBE": 0.66}, {"member": "O*, 12 in the cell, or 11.9 a nm²", "note": "Its own record lists doubts.", "rev-vdW-DF2": -0.23, "r²SCAN+rVV10": -0.3, "optB88-vdW": -0.35, "RPBE": 0.42}]}]}